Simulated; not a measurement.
{"formula": "Ba2NbN3", "space_group": "C2/c", "property": "elastic stiffness", "method": {"name": "r²SCAN, from the stresses under strains of about 1% with the atoms relaxed, at 0 K", "program": "dft", "known_error": "In our tests of r²SCAN on semiconductors and insulators without moments, the bulk modulus was typically 6% from the measured one (167 crystals), and the shear modulus 4%, mostly too high (57)."}, "notes": ["The constants are the independent ones, in Voigt's notation, with x along a and y in the plane of a and b.", "The first three moduli are a polycrystal's, as Hill's means of Reuss's and Voigt's bounds, and they give the sound speeds and the Debye temperature. The hydrostatic bulk modulus is a single crystal's, in the limit of zero pressure. The minimum conductivity is Cahill's estimate of what vibrations alone would carry in the same solid fully disordered, at high temperature, and isn't the crystal's.", "An elastically stable crystal can still have unstable vibrations.", "The remaining notes are on the crystal's structure and ground state.", "The gap in r²SCAN is typically 20 to 30% too narrow, by our tests."], "values": {"bulk_modulus_GPa": 67.2, "shear_modulus_GPa": 31.1, "young_modulus_GPa": 80.8, "poisson_ratio": 0.3, "elastically_stable": true, "elastic_constants_GPa": {"C11": 120, "C12": 37.8, "C13": 34.9, "C22": 122, "C23": 48.7, "C33": 128, "C44": 23.4, "C55": 38.3, "C66": 19.4, "C15": -10.3, "C25": -8.2, "C35": -3.7, "C46": -0.8}, "density_g_per_cm3": 5.62, "hydrostatic_bulk_modulus_GPa": 66.3, "bulk_modulus_bounds_GPa": [66.3, 68.1], "shear_modulus_bounds_GPa": [29.4, 32.8], "universal_anisotropy_index": 0.62, "bulk_over_shear_modulus": 2.16, "young_moduli_along_x_y_z_GPa": [104, 97.8, 105], "linear_compressibilities_along_x_y_z_per_TPa": [5.75, 4.8, 4.52], "longitudinal_sound_speed_km_per_s": 4.4, "transverse_sound_speed_km_per_s": 2.35, "mean_sound_speed_km_per_s": 2.63, "debye_temperature_K": 287, "minimum_lattice_thermal_conductivity_W_per_m_K": 0.68}, "structure": {"cell": {"a": 6.174, "b": 11.815, "c": 13.278, "beta": 91.49}, "sites": [["Ba", "8f", 0.2426, 0.1138, 0.4237], ["Ba", "8f", 0.2464, 0.1986, 0.8569], ["Nb", "8f", 0.2386, 0.498, 0.3338], ["N", "4e", 0, 0.0063, 0.25], ["N", "4e", 0, 0.567, 0.25], ["N", "8f", 0.1852, 0.3435, 0.3707], ["N", "8f", 0.223, 0.0895, 0.0495]], "relaxed_in": "r²SCAN", "starting_structure": "a calculated one from the Materials Project"}, "ground_state": {"method": "r²SCAN", "program": "dft", "energy_above_hull_meV_per_atom": 0, "magnetic_order": "none"}, "run_times": {"this_property": ["r²SCAN relaxation in a fixed cell for the elastic constants, 9 runs (24 atoms, 48 k-points): from 16 s (4 steps) to 39 s (6 steps) on 16 vCPUs (AMD EPYC), summing to 4.2 min."]}}